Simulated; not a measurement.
{"formula": "Cs4U3PuS8", "space_group": "R-3m", "property": "orbital make-up of the electronic states", "method": {"name": "r²SCAN+rVV10, with Löwdin's projections of the states", "program": "our DFT code", "known_error": "In our tests on 61 crystals, our DFT code and VASP agreed within 0.05 eV on a centre and 1 point on a share nine times in ten, but another choice of orbitals often changes a share by 10 to 60% of itself, and typically moves a centre by 0.1 eV, or by 0.3 for an early metal's d and 0.7 for a metal's p."}, "notes": ["Our DFT code projects the states on free atoms' orbitals, made orthogonal by Löwdin's method, and our own script averages over energy, so counts and shares are approximate.", "A shell's centre is the mean energy of the middle 80% of its filled states, over all its element's atoms, and its marks are the means around their 10% and 90% points. Its count includes its share of the bonds, so a formally empty shell has one too.", "Energies are from the Fermi level, and states are counted down to −12 eV, or −17 for Cs 5p, U 6d, Pu 6d and S 3p. A shell may have gaps between its marks, so its centre is a mean and needn't be a level. Weight in a distant band can pull a mark far out, and the centre too.", "In reality the 5f states of U and Pu are much changed by spin–orbit coupling and by correlation, which are left out, so their figures are only a rough guide.", "Densities of states are of both spins, and are converged to about 5%, except beside narrow peaks and in dips. Those at the Fermi level are averaged over about 0.1 eV, so beside a steep edge they take in its tail.", "The empty d shell of Cs isn't projected on, though those of Ca, Sr and Ba are. So the other atoms' figures take in part of that weight, and can read up to about a fifth higher than they would beside one of those three.", "The rest of the states lies in shells that aren't named, such as most elements' outer s, or in no orbital, as between the atoms. Most metals' empty p shells aren't projected on, so their neighbours' counts and shares take in part of that weight.", "The d shells of U and Pu are wide enough to take in part of the neighbours' states, so their weight in the filled states and at the Fermi level can be too high.", "These states are calculated without spin–orbit coupling, which would split Cs 5p.", "The remaining notes are on the crystal's structure and ground state.", "A partly filled 5f shell has several states in r²SCAN, and a calculation can end in one that is up to 0.1 eV per atom above the lowest, with another gap and another ranking of the magnetic orders.", "The ground state's moments on uranium and plutonium are the spins alone, without the orbital moments that spin–orbit coupling brings. The real moments on uranium and plutonium, and their order, may be quite different, or they may vanish.", "r²SCAN puts the filled 5f levels of uranium and plutonium too high and the empty ones too low, which can close a gap, and then makes its magnetic order unreliable.", "r²SCAN+rVV10 can give a metal moments that are too large, or that the real one lacks, and can choose the wrong order."], "caution": "The crystal's structure or ground state is in some doubt; see the notes after the results.", "structure": {"cell": {"a": 8.315, "c": 24.093}, "sites": [["Cs", "3a", 0, 0, 0], ["Cs", "9e", 0.5, 0, 0], ["U", "9d", 0.5, 0, 0.5], ["Pu", "3b", 0, 0, 0.5], ["S", "6c", 0, 0, 0.2285], ["S", "18h", 0.1654, 0.8346, 0.1049]], "relaxed_in": "r²SCAN+rVV10", "starting_structure": "a calculated one from the Alexandria database"}, "values": {"filled_shells": {"Cs 5p": {"electrons_per_atom": 5.9, "centre_eV": -10.28, "lower_mark_eV": -10.8, "upper_mark_eV": -10.0}, "U 6d": {"electrons_per_atom": 2.1, "centre_eV": null, "lower_mark_eV": null, "upper_mark_eV": -2.5}, "U 5f": {"electrons_per_atom": 3.1, "centre_eV": -0.61, "lower_mark_eV": -3.0, "upper_mark_eV": -0.2}, "Pu 6d": {"electrons_per_atom": 1.9, "centre_eV": null, "lower_mark_eV": null, "upper_mark_eV": -2.4}, "Pu 5f": {"electrons_per_atom": 5.4, "centre_eV": -1.09, "lower_mark_eV": -2.4, "upper_mark_eV": -0.6}, "S 3p": {"electrons_per_atom": 4.7, "centre_eV": -3.77, "lower_mark_eV": -4.8, "upper_mark_eV": -3.0}}, "states_at_the_fermi_level_per_eV_per_atom": 0.18, "mean_states_per_eV_per_atom_in_ranges_from_the_fermi_level": {"−1.5 to 0 eV": 0.57, "−0.3 to 0 eV": 0.49, "0 to 0.3 eV": 0.28, "0 to 1.5 eV": 0.74}, "shares_at_the_fermi_level_percent": {"U 5f": 48, "Pu 5f": 18, "U 6d": 14, "S 3p": 6, "Pu 6d": 5, "the rest": 8}, "states_at_the_fermi_level_per_eV_per_atom_of_its_element": {"U 6d": 0.13, "U 5f": 0.45, "Pu 6d": 0.14, "Pu 5f": 0.52, "S 3p": 0.023}}, "ground_state": {"method": "r²SCAN+rVV10", "program": "our DFT code", "energy_above_hull_meV_per_atom": 0, "magnetic_order": "ferromagnetic", "kind_of_order_is_decided_in_this_method": false}, "notes_on_the_results": {"notes": ["Part of U 6d lies far down, among the s bands, which pull its lower mark down to −13.5 eV, and can pull its centre too, which comes out at −5.35 eV, so neither is given as a value.", "Part of Pu 6d lies far down, among the s bands, which pull its lower mark down to −13.5 eV, and can pull its centre too, which comes out at −5.69 eV, so neither is given as a value.", "Within 1.5 eV of the Fermi level the density of states, per eV and atom and averaged over about 0.1 eV, is highest (1.66) at −0.40 eV. It stays above half of that from −0.58 to −0.28 eV. Within 1.5 eV of the Fermi level it is lowest (0.17) at −1.20 eV.", "The remaining notes are on the crystal's structure and ground state.", "The magnetic order is undecided, since an order that lay near or below parallel spins in rougher runs has no final run on this structure.", "A distortion to a lower symmetry strains the crystal by up to 0.4%, which is averaged out in the structure that is given.", "Spin–orbit coupling takes the ground state's density of states at the Fermi level from 0.18 to 0.32 per eV per atom."]}, "run_times": {"this_property": ["Our DFT code, r²SCAN+rVV10 single point with density of states (16 atoms, 5×5×5 k-mesh, 10×10×10 k-mesh for the density of states, spin-polarised): 28 min on 16 vCPUs (Intel Xeon)."]}}